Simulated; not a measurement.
{"formula": "PbSnTe2", "space_group": "P4/mmm", "property": "Seebeck coefficient against doping and temperature", "of": {"carriers": "holes"}, "method": {"name": "Boltzmann equation at a constant relaxation time, on HSE06's bands with spin–orbit coupling, as our own script fitted them to its levels and r²SCAN's", "program": "The DFT code and BoltzTraP2 26.3.1", "known_error": "In our tests on five undoped semimetals at 300 K, it had the wrong sign in two, and missed the measured coefficients by 8 to 79 μV/K, while it gave another, Fe₂VAl, a false gap of about 1 eV. In later tests with the DFT code on ScAs and WSi₂, whose bands overlap by over 1 eV, it had the right signs, and missed their small coefficients by up to 7 μV/K. In our tests on 16 doped crystals with gaps under 1 eV in r²SCAN, it missed 66 measured coefficients by 20 μV/K in the median, and nine in ten by under 70."}, "notes": ["BoltzTraP2 interpolated the bands from 353 k-points that symmetry leaves distinct, and misses further points near the edges by about 3 meV.", "Each mass is that of one parabolic band with as many holes and the same conductivity or Seebeck coefficient. Those are of the holes alone, and count the undoped crystal's own among them.", "The values without an axis are for grains of all orientations side by side.", "While one sign of carrier conducts, the coefficient depends on how the relaxation time changes with energy, and not on its length. The second set of values has scattering in proportion to the density of states, which in doped crystals missed measurements by more, nearly always falling short, and sometimes had the wrong sign.", "Doping only moves the Fermi level in the static crystal's bands, which is crude at 10²¹ per cm³. Phonon drag and polarons are left out, and whether the crystal can be so doped or so heated isn't calculated.", "The remaining notes are on the crystal's structure and ground state.", "Without spin–orbit coupling, the gap in r²SCAN+rVV10 of a compound of Pb, Bi or Po can be far wider than the real one, as it is in PbTe and Bi₂Te₃.", "With spin–orbit coupling a gap in r²SCAN+rVV10 is usually too narrow, so it needn't be nearer the real one than the gap without."], "caution": "Some of these results are doubtful; see the notes after them.", "values": {"net_doping_per_cm3": [1e+18, 1e+19, 1e+20, 1e+21], "seebeck_coefficient_microvolt_per_K": {"300 K": [54, 120, 42, 41], "600 K": [13, 74, 116, 75], "900 K": [27, 60, 168, 101]}, "seebeck_coefficient_with_scattering_by_density_of_states_microvolt_per_K": {"300 K": [36, 83, -9, 24], "600 K": [4, 37, 7, 23], "900 K": [-7, 4, 22, 15]}, "seebeck_coefficient_by_axis_microvolt_per_K": {"a": {"300 K": [59, 115, 43, 44], "600 K": [12, 73, 116, 78], "900 K": [25, 58, 168, 103]}, "c": {"300 K": [43, 132, 40, 35], "600 K": [15, 76, 116, 68], "900 K": [31, 63, 167, 97]}}, "conductivity_over_relaxation_time_1e18_per_ohm_m_s": {"300 K": [1.6, 3.9, 16, 140], "600 K": [4.5, 5.0, 16, 130], "900 K": [7.9, 8.1, 17, 120]}, "conductivity_over_relaxation_time_by_axis_1e18_per_ohm_m_s": {"a": {"300 K": [1.6, 4.0, 16, 140], "600 K": [4.5, 5.0, 16, 130], "900 K": [7.9, 8.1, 17, 120]}, "c": {"300 K": [1.5, 3.8, 16, 140], "600 K": [4.5, 5.0, 16, 120], "900 K": [7.8, 8.0, 17, 110]}}, "undoped_seebeck_coefficient_microvolt_per_K": {"300 K": 4, "600 K": 5, "900 K": 23}, "undoped_seebeck_coefficient_with_scattering_by_density_of_states_microvolt_per_K": {"300 K": 4, "600 K": 0, "900 K": -8}, "undoped_seebeck_coefficient_by_axis_microvolt_per_K": {"a": {"300 K": 11, "600 K": 4, "900 K": 21}, "c": {"300 K": -11, "600 K": 7, "900 K": 28}}, "undoped_conductivity_over_relaxation_time_1e18_per_ohm_m_s": {"300 K": 1.5, "600 K": 4.5, "900 K": 7.9}, "undoped_conductivity_over_relaxation_time_by_axis_1e18_per_ohm_m_s": {"a": {"300 K": 1.5, "600 K": 4.5, "900 K": 7.9}, "c": {"300 K": 1.4, "600 K": 4.5, "900 K": 7.8}}, "undoped_carriers_of_each_sign_per_cm3": {"300 K": 1.7e+18, "600 K": 8.3e+18, "900 K": 2e+19}, "fermi_level_below_the_valence_band_top_eV": {"300 K": [-0.01, 0.04, 0.21, 0.46], "600 K": [-0.02, 0.01, 0.18, 0.45], "900 K": [-0.03, -0.01, 0.13, 0.43]}, "conductivity_mass_in_electron_masses": {"300 K": [0.064, 0.075, 0.18, 0.2], "600 K": [0.1, 0.11, 0.17, 0.22], "900 K": [0.14, 0.15, 0.18, 0.24]}, "seebeck_mass_in_electron_masses": {"300 K": [0.26, 0.24, 0.3, 1.4], "600 K": [0.27, 0.27, 0.48, 1.3], "900 K": [0.42, 0.43, 0.64, 1.2]}, "highest_power_factor_over_relaxation_time_1e10_W_per_m_K2_s": {"300 K": 42, "600 K": 90, "900 K": 130}, "doping_at_that_power_factor_per_cm3": {"300 K": 5e+20, "600 K": 6e+20, "900 K": 6e+20}, "seebeck_coefficient_at_that_power_factor_microvolt_per_K": {"300 K": 78, "600 K": 108, "900 K": 129}, "with_a_coefficient_of_at_least_100_microvolt_per_K": {"highest_power_factor_over_relaxation_time_1e10_W_per_m_K2_s": {"300 K": 5.7}, "doping_at_that_power_factor_per_cm3": {"300 K": 1e+19}, "seebeck_coefficient_at_that_power_factor_microvolt_per_K": {"300 K": 117}}, "gap_of_these_bands_eV": 0.04}, "structure": {"cell": {"a": 4.537, "c": 6.414}, "sites": [["Pb", "1a", 0, 0, 0], ["Sn", "1d", 0.5, 0.5, 0.5], ["Te", "1b", 0, 0, 0.5], ["Te", "1c", 0.5, 0.5, 0]], "relaxed_in": "r²SCAN+rVV10", "starting_structure": "an ordered model of a disordered alloy, made by putting other elements into a structure from the Materials Project or the Crystallography Open Database and relaxing it with the learned potential PET-OMat"}, "ground_state": {"method": "r²SCAN+rVV10", "program": "dft", "energy_above_hull_meV_per_atom": 8, "magnetic_order": "none"}, "notes_on_the_results": {"notes": ["The bands are r²SCAN's, corrected by a fit to HSE06's own levels at 43 k-points. Near the edges the fit misses a point that is left out of it by about 5 meV, on average.", "The bands have a gap of 0.04 eV, against a gap of 0.06 eV in r²SCAN with spin–orbit coupling. A narrow gap or an overlap can change much with the method, and these results with it.", "Within 0.3 eV of their top, the valence bands have maxima at a point near k = (0.5, 0.04, 0.5) (4 valleys) and at a point near k = (0.45, 0, 0.45) (8 valleys, 0.01 eV lower). Here k is in the reciprocal axes of the conventional cell. Valleys with a barrier of under 15 meV between them count as one.", "The undoped crystal's own electrons and holes change the coefficient by 10 μV/K or more up to 10¹⁹ per cm³ at 300 K, up to 10¹⁹ at 600 K and up to 10²⁰ at 900 K, and the second set's often at heavier doping and lower temperature too. Those values hang on the gap, and on giving electrons and holes the same relaxation time.", "The undoped values hang on the gap, and the coefficient above all on the assumption that electrons and holes have the same relaxation time. At 900 K the two sets disagree even in its sign, so the bands alone don't settle it.", "The highest power factor is sought among the dopings of 10¹⁷ to 10²¹ per cm³ that give the coefficient the carriers' own sign, and leave the Fermi level within 0.5 eV of the gap. At 300 K its coefficient is under 100 μV/K in size, so the carriers' own conduction of heat would leave a poor thermoelectric."]}, "run_times": {"this_property": ["r²SCAN single point, 2 runs (4 atoms): 3 s (256 k-points) and 4 s (64 k-points) on 4 vCPUs.", "r²SCAN single point with band energies, 3 runs (4 atoms, 245 k-points): from 4 s (bands at 4 k-points) to 7 s (bands at 100 k-points) on 4 vCPUs, summing to 16 s.", "r²SCAN+SOC single point with band energies, 3 runs (4 atoms, 150 k-points): from 9 s (bands at 2 k-points) to 17 s (bands at 39 k-points) on 4 vCPUs (AMD EPYC), summing to 38 s.", "r²SCAN+SOC single point with band energies, 3 runs (4 atoms, 150 k-points): from 10 s (bands at 100 k-points) to 15 s (bands at 160 k-points) on 16 vCPUs (AMD EPYC), summing to 37 s.", "Gaussian-process model of a hybrid's correction to the bands, 3 runs: 1 to 2 s each on 4 vCPUs, summing to 5 s.", "HSE06+SOC single point with band energies, 2 runs (4 atoms, 75 k-points, light settings): 57 s (bands at 18 k-points) and 58 s (bands at 13 k-points) on 16 vCPUs (AMD EPYC).", "BoltzTraP2, band interpolation and Boltzmann transport (4 atoms, 6 bands, 353 irreducible k-points): 14 s on 4 vCPUs (AMD EPYC).", "BoltzTraP2, band interpolation and search for valleys (4 atoms, 6 bands, 353 irreducible k-points): 14 s on 4 vCPUs (AMD EPYC).", "Together these used 47 vCPU-minutes."]}}